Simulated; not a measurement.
{"formula": "W2MoSe2S4", "space_group": "P-6m2", "property": "point defect", "of": {"defect": "Se vacancy"}, "method": {"name": "r²SCAN+rVV10 supercell at one k-point, searched from several starting structures in PBEsol, corrected for its size, and set against HSE06's band edges", "program": "VASP 6.6.1, with our DFT code for the band edges and the permittivity, our DFT code for the search for higher spins, and pydefect 0.10.1 for the correction", "known_error": "Seven anion vacancies' levels were 0.6 eV from measured ones on average; formation energies were 0.5 eV off for Schottky and Frenkel pairs, nearly all in halides, and a like calculation of neutral oxygen vacancies was 0.8 eV off."}, "notes": ["Charges from +2 to −2 were calculated, in a supercell of 81 atoms whose images lie 9.6 Å apart. There, at one mean-value k-point, away from Γ, VASP relaxed nine defect structures with PBEsol, and then, with r²SCAN+rVV10, the best at each charge that the defect held. A relaxation stops, often at its first step in the second functional, once it is predicted to gain under 4 meV more in the first or 8 meV in the second, and that gain is counted. One that runs out of steps may have up to 50 meV left. The size correction (after Kumagai and Oba) uses a static permittivity of 5.1 to 14.0 by axis.", "The remaining notes are on the crystal's structure and ground state.", "The gap in r²SCAN+rVV10 is typically 20 to 30% too narrow, by our tests."], "caution": "Some of these results are doubtful; see the notes after them.", "values": {"host_band_gap_eV": 1.48, "stable_charges": null, "transition_levels": [{"charges": "0/-1", "above_valence_band_eV": null, "below_conduction_band_eV": null}], "formation_energy_with_fermi_level_at_valence_band_top_eV": {"0": 1.54, "-1": 2.86}, "formation_energy_with_fermi_level_in_mid_gap_eV": 1.54, "growth_for_these_energies": {"favours_the_defect": "most", "chemical_potentials_from_elements_at_0_K_eV": {"Se": -1.01}, "in_equilibrium_with": ["the phases into which the crystal would decompose, in its place", "elemental W", "solid WS₂ from the Materials Project", "solid MoSe₂ from the Materials Project", "solid Mo₃Se₄S₂ from our own calculations"]}, "opposite_growth": {"chemical_potentials_from_elements_at_0_K_eV": {"Se": 0.0}, "in_equilibrium_with": ["the phases into which the crystal would decompose, in its place", "elemental Se"], "adds_to_formation_energy_eV": 1.01}, "unpaired_electrons": {"0": 0, "-1": 1}}, "structure": {"cell": {"a": 3.21, "c": 19.655}, "sites": [["W", "2g", 0, 0, 0.327], ["Mo", "1c", "1/3", "2/3", 0], ["Se", "2g", 0, 0, 0.086], ["S", "2h", "1/3", "2/3", 0.2481], ["S", "2h", "1/3", "2/3", 0.4058]], "relaxed_in": "r²SCAN+rVV10", "starting_structure": "a calculated one from the Alexandria database"}, "ground_state": {"method": "r²SCAN+rVV10", "program": "our DFT code", "energy_above_hull_meV_per_atom": 20, "magnetic_order": "none"}, "notes_on_the_results": {"notes": ["Aligned by the mean electrostatic potential, HSE06's valence-band top lies 0.23 eV below r²SCAN+rVV10's, and its conduction-band bottom 0.12 eV above r²SCAN+rVV10's, whose gap is 1.13 eV with the supercell's settings. These values leave out spin–orbit coupling, which narrows the ground state's gap by 0.05 eV. Unless it is said below, a deep level stays put while those edges move, so its depth changes by that edge's shift.", "At a charge of 0, its 3 nearest Mo (at first 2.51 Å away) move about 0.05 Å inwards. At a charge of −1, with one unpaired electron and 79% of the atoms' spin on two Mo, its 3 nearest Mo (at first 2.51 Å away) move by under 0.05 Å on average.", "These energies put the crystal 20 meV per atom above its competing phases of other formulas, which is within the functional's error, so it is taken as level with them, which narrows the chemical potentials' range or fixes them.", "Where a closed shell's last filled and first empty orbitals lay close in energy and were at least partly localised, our DFT code relaxed it in r²SCAN+rVV10 both without spin and as a triplet. For the charge of −2, where they lay 0.03 eV apart, the triplet puts an electron into the conduction band, and so isn't counted as a state of the defect; its total energy is 0.11 eV lower than the closed shell's. With the true, wider gap the defect might hold such a triplet, so the spin at −2 is unsure in r²SCAN+rVV10. No state with opposed spins and no net moment was sought.", "For the charge of −2 the higher spin is passed over only for how its spread carriers are counted. With the true, wider gap the defect might hold them otherwise than in r²SCAN+rVV10, and that spin might then be the lower. So the energy at a charge of −2 turns on that, and isn't settled. That leaves the list of stable charges and the level (0/−1) unsettled.", "The following capture's numbers are only for information, and aren't settled, since its level isn't. At a charge of −1 the defect can capture a hole from the valence-band top, which frees 1.32 eV. The atoms then move, by 1.3 amu^½ Å in mass-weighted distance, and give 0.08 eV to phonons, so the emission peaks at 1.24 eV. They relax too little within the cell for the phonons' energy to be told from noise, but by a classical estimate the band is 0.15 eV wide at half its height at 300 K. As it came, that energy is 26 meV, for a Huang–Rhys factor of 3.1, which is only for information. The two states' parabolas cross 4.8 eV up, which is the classical barrier to capture without light. Any error in HSE06's gap passes into these energies. With so little relaxation the barrier can't be told from noise either. In our tests in GaN, this method's emission peaks were 0.15 to 0.9 eV too low.", "This method gives each carrier all of its band edge's move from r²SCAN to HSE06, or none of it, though a carrier may really take a part. Carriers in a wide orbital are given all of it, which raises the calculated state by 0.2 eV at a charge of −2, and may be too much. So the energy at a charge of −2 turns on that, and isn't settled.", "These numbers aren't settled, and are only for information. The charges that came out stable are 0 and −1. With the Fermi level at the valence-band top, the formation energy came out at 4.50 eV at a charge of −2. Counted from the valence-band top, the runs put the level (0/−1) at 1.32 eV."]}, "run_times": {"this_property": ["Our DFT code, r²SCAN single point, 2 runs (9 atoms): 16 s (98 k-points) and 18 s (288 k-points) on 4 vCPUs (AMD EPYC).", "Our DFT code, r²SCAN single point with band energies, 3 runs (9 atoms, 98 k-points): from 13 s (bands at 28 k-points) to 22 s (bands at 67 k-points) on 4 vCPUs (AMD EPYC), summing to 48 s.", "Our DFT code, HSE06 single point with band energies (9 atoms, 162 k-points, bands at 1 k-point): 62 s on 16 vCPUs (Intel Xeon).", "Our DFT code, r²SCAN single point with band energies (9 atoms, 162 k-points, bands at 4 k-points): 8 s on 4 vCPUs (Intel Xeon).", "Our DFT code, r²SCAN DFPT Γ-point phonons, permittivity and Born charges with their ground state (9 atoms, 200 k-points, further k-points of its own for the field's response): 52 s on 16 vCPUs (Intel Xeon).", "pydefect, finite-size charge corrections, 11 runs: 2 to 4 s each on 4 vCPUs, summing to 28 s.", "Our DFT code, r²SCAN+rVV10 relaxation of a supercell's atoms, to compare its spins, 2 runs (80 atoms, 1 k-point): 3.6 min (2 steps) and 10 min (spin-polarised, 3 steps) on 4 vCPUs (Intel Xeon).", "Its runs, timed or not, include those on the perfect crystal, and any on an element, but not those behind its hull of competing phases."]}}